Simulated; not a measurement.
{"formula": "SrNi4P3", "space_group": "P4/mmm", "property": "Bader charges", "method": {"name": "r²SCAN, with Bader's analysis of the density", "program": "our DFT code", "known_error": "In our tests on over 100 crystals, our DFT code's and VASP's mean charges of an element differed by 0.01 e in the median, and by about 0.3 e at most, in perchlorates, where our DFT code's match a calculation with all the electrons."}, "notes": ["Sites are numbered by element in the order of the structure's list, and are given only where an element's atoms differ by 0.05 e or more.", "A Bader charge is not an oxidation state: in a salt it's usually smaller, and in an alloy it also counts how the atoms share the space.", "Our own script averages the atoms' charges, and gives any maximum of the density on a bond between two like atoms of a non-metal or metalloid to those atoms.", "Electrons between the atoms, as in an electride, count as an atom's unless the density has a maximum there."], "structure": {"cell": {"a": 3.734, "c": 8.586}, "sites": [["Sr", "1a", 0, 0, 0], ["Ni", "4i", 0, 0.5, 0.3487], ["P", "1b", 0, 0, 0.5], ["P", "2h", 0.5, 0.5, 0.2096]], "relaxed_in": "r²SCAN", "starting_structure": "a calculated one from the Alexandria database"}, "values": {"mean_charges_e": {"Sr": 1.43, "Ni": 0.16, "P": -0.69}, "charges_of_unlike_sites_e": {"P1": -0.39, "P2": -0.84}, "mean_basin_volumes_Å3": {"Sr": 18.1, "Ni": 11.5, "P": 18.6}}, "ground_state": {"method": "r²SCAN", "program": "our DFT code", "energy_above_hull_meV_per_atom": 38, "magnetic_order": "none"}, "run_times": {"this_property": ["Our DFT code, r²SCAN single point with Bader charges (8 atoms, 726 k-points): 23 s on 4 vCPUs (AMD EPYC)."]}}